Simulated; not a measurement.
{"formula": "CaAl12O19", "space_group": "P6_3/mmc", "property": "band gap under pressure", "method": {"name": "r²SCAN, from cells of slightly less and more volume with the shape and atoms relaxed, at 0 K", "program": "dft", "known_error": "In our tests of r²SCAN on nine mostly stiff crystals without moments, the gap's dE/d ln V was on average 1.0 eV from the measured one and its dE/dP 7 meV per GPa, though a soft crystal's error per GPa can be many times that."}, "notes": ["The remaining notes are on the crystal's structure and ground state.", "The gap in r²SCAN is typically 20 to 30% too narrow, by our tests."], "caution": "Some of these results are doubtful; see the notes after them.", "values": {"gap_slope_with_pressure_meV_per_GPa": 27.6, "gap_slope_with_log_volume_eV": -5.96, "least_direct_gap_slope_with_log_volume_eV": -5.96, "hydrostatic_bulk_modulus_GPa": 216}, "structure": {"cell": {"a": 5.562, "c": 21.818}, "sites": [["Ca", "2c", "1/3", "2/3", 0.25], ["Al", "2a", 0, 0, 0], ["Al", "2b", 0, 0, 0.25], ["Al", "4f", "1/3", "2/3", 0.5283], ["Al", "4f", "1/3", "2/3", 0.6912], ["Al", "12k", 0.1683, 0.3366, 0.1095], ["O", "4e", 0, 0, 0.1502], ["O", "4f", "1/3", "2/3", 0.0546], ["O", "6h", 0.8184, 0.6368, 0.25], ["O", "12k", 0.155, 0.31, 0.5523], ["O", "12k", 0.4966, 0.9932, 0.1494]], "relaxed_in": "r²SCAN", "starting_structure": "a calculated one from the Materials Project"}, "ground_state": {"method": "r²SCAN", "program": "dft", "energy_above_hull_meV_per_atom": 2, "band_gap_eV": 5.42, "magnetic_order": "none"}, "notes_on_the_results": {"notes": ["With 2% less and more volume (steps of 0.02 in ln V), and the shape and atoms relaxed, the pressure changes by +4.51 and −4.14 GPa, which is a bulk modulus of 216 GPa. Each 1% of volume changes a by 0.29% and c by 0.43%.", "The r²SCAN gap changes by +120 meV when squeezed and by −118 meV when stretched, so dE/d ln V is −5.96 eV and dE/dP is 27.6 meV per GPa.", "The gap stays direct, so the least direct gap has nearly the same slope.", "Its elastic constants didn't settle whether the structure is mechanically stable, and these results are for it with its symmetry kept."]}, "run_times": {"this_property": ["r²SCAN relaxation in a fixed cell, 5 runs (64 atoms, 98 k-points): from 30 s (3 steps) to 2.7 min (7 steps) on 16 vCPUs, summing to 4.8 min.", "r²SCAN single point with band energies, 3 runs (64 atoms, bands at 18 k-points): from 9 s (16 k-points) to 11 s (32 k-points) on 16 vCPUs (AMD EPYC), summing to 30 s.", "Together these used 85 vCPU-minutes."]}}